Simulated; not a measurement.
{"formula": "IrPt4", "space_group": "I4/m", "property": "orbital make-up of the electronic states", "method": {"name": "r²SCAN, with Löwdin's projections of the states", "program": "our DFT code", "known_error": "In our tests on 61 crystals, our DFT code and VASP agreed within 0.05 eV on a centre and 1 point on a share nine times in ten, but another choice of orbitals often changes a share by 10 to 60% of itself, and typically moves a centre by 0.1 eV, or by 0.3 for an early metal's d and 0.7 for a metal's p."}, "notes": ["Our DFT code projects the states on free atoms' orbitals, made orthogonal by Löwdin's method, and our own script averages over energy, so counts and shares are approximate.", "A shell's centre is the mean energy of the middle 80% of its filled states, over all its element's atoms, and its marks are the means around their 10% and 90% points. Its count includes its share of the bonds, so a formally empty shell has one too.", "Energies are from the Fermi level, and states are counted down to −12 eV. A shell may have gaps between its marks, so its centre is a mean and needn't be a level. Weight in a distant band can pull a mark far out, and the centre too.", "Densities of states are of both spins, and are converged to about 5%, except beside narrow peaks and in dips. Those at the Fermi level are averaged over about 0.1 eV, so beside a steep edge they take in its tail.", "The rest of the states lies in shells that aren't named, such as most elements' outer s, or in no orbital, as between the atoms. Most metals' empty p shells aren't projected on, so their neighbours' counts and shares take in part of that weight.", "These states are calculated without spin–orbit coupling, which would split Ir 5d and Pt 5d."], "caution": "The crystal's structure or ground state is in some doubt; see the notes after the results.", "structure": {"cell": {"a": 6.196, "c": 3.922}, "sites": [["Ir", "2a", 0, 0, 0], ["Pt", "8h", 0.2025, 0.3992, 0]], "relaxed_in": "r²SCAN", "starting_structure": "a calculated one from the Alexandria database"}, "values": {"filled_shells": {"Ir 5d": {"electrons_per_atom": 7.9, "centre_eV": -3.32, "lower_mark_eV": -6.4, "upper_mark_eV": -0.6}, "Pt 5d": {"electrons_per_atom": 8.9, "centre_eV": -3.69, "lower_mark_eV": -6.5, "upper_mark_eV": -0.8}}, "states_at_the_fermi_level_per_eV_per_atom": 1.47, "mean_states_per_eV_per_atom_in_ranges_from_the_fermi_level": {"−1.5 to 0 eV": 1.15, "−0.3 to 0 eV": 1.4, "0 to 0.3 eV": 1.49, "0 to 1.5 eV": 0.69}, "shares_at_the_fermi_level_percent": {"Pt 5d": 67, "Ir 5d": 29, "the rest": 4}, "states_at_the_fermi_level_per_eV_per_atom_of_its_element": {"Ir 5d": 2.11, "Pt 5d": 1.24}}, "ground_state": {"method": "r²SCAN", "program": "our DFT code", "energy_above_hull_meV_per_atom": 50, "magnetic_order": "none"}, "notes_on_the_results": {"notes": ["Within 1.5 eV of the Fermi level the density of states, per eV and atom and averaged over about 0.1 eV, is highest (1.53) at +0.20 eV. Within 1.5 eV of the Fermi level it is lowest (0.26) at the upper end of that range.", "The remaining notes are on the crystal's structure and ground state.", "Another structure of this formula, one from Alexandria in space group R-3m, lies 19 meV per atom below the crystal."]}, "run_times": {"this_property": ["Our DFT code, r²SCAN single point with density of states (5 atoms, 11×11×11 k-mesh, 20×20×20 k-mesh for the density of states): 26 s on 16 vCPUs (Intel Xeon)."]}}